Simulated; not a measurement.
{"material": "amorphous SiO₂/largely crystalline HfO₂ with an oxide layer of 75% Y and 25% Tl", "family": "dipole layers between amorphous silica and largely crystalline hafnia", "design": {"dopant": "Tl", "codopant": "Y", "share": 75}, "added_cations_1e14_per_cm2": {"Tl": 1.81, "Y": 5.44}, "method": "Learned potentials made this structure. NEP89 quenched the two films, and PET-MAD relaxed them, and then, with every mass set to 25 u, melted the middle of the stack at 5000 K, held it at 3200 K for 4.5 ps, cooled it to 1400 K in 9 ps and then to 100 K, and relaxed it. r²SCAN at 500 eV (PAW, Γ point, dipole correction) then relaxed it for up to 12 steps, towards 0.12 eV/Å. Atoms tagged 0 stayed where the potentials put them, and those tagged 2 moved as one body. The undoped stacks' and crystalline oxides' values were calculated beforehand in the DFT code, with the same PAW files. A threshold shift is the vacuum step of a blank, which is the same stack with a layer of HfO₂, less this stack's.", "check_against_measurements": "This method missed its check: for six elements, differences between mean shifts were 0.32 V off, where 0.25 was allowed and predicting no change gives 0.44. That supports a large change's direction, and not its size. The other quantities are unchecked. No measured shift was compared for Tl. Measured with Y alone, in other stacks: −0.14 V for 0.1 nm of its oxide, and −0.22 V for 0.7 nm (Zheng et al., IEEE Transactions on Electron Devices, 2022).", "limits": "There is no silicon channel, gate metal or fixed charge, and the layer was put at the interface by hand. The potentials have no explicit long-range electrostatics. PET-MAD's energies favour large dipoles more than r²SCAN's do, so it probably exaggerates differences between layers. The slab's free faces can set its gap. The melt's height is fixed by an assumed volume for each oxide, which the added thickness mostly repeats.", "note": "This is one small glass. Its step scatters from glass to glass by 0.6 to 1.2 V, depending on the layer, so only the mean of many is a prediction. A state's shares are as the DFT code divides it among the atoms, and another division would give other shares.", "zero_of_the_shifts": "The blank only adds HfO₂ to HfO₂, which should shift nothing, yet its vacuum step lies 0.26 ± 0.05 V from that of the stack with no layer, for an unknown cause. So the zero of these shifts is unsure by about that much, and those from the blank were mostly more negative than the measured ones.", "threshold_shift_of_all_cells_V": {"mean": -0.614, "standard_error": 0.071, "cells": 126, "mean_from_the_stack_with_no_layer": -0.345}, "r2SCAN": {"vacuum_step_hafnia_less_silica_eV": -1.429, "slab_gap_eV": 3.996, "highest_filled_state_shares": {"Si": 0.0, "O": 0.93, "Hf": 0.04, "Tl": 0.02, "Y": 0.01}, "lowest_empty_state_shares": {"Si": 0.0, "O": 0.42, "Hf": 0.57, "Tl": 0.0, "Y": 0.0}, "threshold_shift_V": -0.187, "largest_force_left_eV_per_angstrom": 0.111, "dopants": {"Tl": {"effective_coordination_number": 2.89, "oxygen_bond_angstrom": 2.71, "share_of_its_oxygens_on_Si": 0.75, "share_of_its_oxygens_on_Hf": 0.5}, "Y": {"effective_coordination_number": 5.25, "oxygen_bond_angstrom": 2.258, "share_of_its_oxygens_on_Si": 0.33, "share_of_its_oxygens_on_Hf": 0.71}}, "Si_O_Si_bridges": 41, "oxygens_on_one_Si": 14, "O_O_bonds": 0}, "structure_from_the_learned_potentials": {"cell_angstrom": [10.5, 10.5, 29.0], "elements": "Si O Si O O O O O O Si O O O O Si Si O Si O Si O O O O Si O Si Si O O Si O O Si Si Si O O O Si O Si O O O Si Si Si Si O O O O O O O O O O O Si Si O O Si O O Si O O O O Hf O O O O O O O O O O O Hf Hf Hf O Hf O O O O O Hf Hf O O Hf O Hf O O O Hf O O O O Hf Hf O O Hf O O O O Hf Hf O O Hf Hf O O Hf O O Hf O O O Hf Hf O O O Hf O Hf O Hf O O Tl O Y O O O Y O O O Y Y O Y O Tl Y", "tags": "111010101100101011100001100001100000100110101101111001101110001000011100111121222112111212221112212122221211222122212111211211122111122112212222111111111111111111", "positions_angstrom": [[8.486, 9.654, 19.156], [10.398, 1.062, 10.213], [2.925, 0.324, 10.843], [9.895, 1.526, 6.086], [6.015, 2.61, 12.568], [2.95, 8.216, 5.364], [8.068, 0.504, 20.077], [3.954, 6.67, 8.788], [8.784, 4.357, 12.71], [0.132, 0.405, 11.722], [7.539, 0.433, 5.317], [5.524, 9.154, 5.289], [9.39, 5.788, 10.554], [8.316, 4.594, 7.729], [8.127, 9.663, 11.338], [4.426, 3.384, 8.612], [3.632, 3.163, 16.146], [7.174, 4.76, 8.823], [2.304, 1.789, 10.298], [0.412, 2.685, 6.629], [1.203, 8.597, 7.275], [1.874, 0.763, 8.253], [1.94, 2.366, 6.212], [7.024, 6.37, 9.095], [6.702, 7.124, 10.49], [10.326, 4.081, 6.064], [7.068, 9.426, 5.759], [8.041, 10.284, 8.358], [0.317, 2.795, 8.258], [5.438, 8.105, 10.161], [3.171, 1.64, 16.491], [9.375, 7.399, 7.309], [2.1, 6.208, 6.858], [9.219, 7.242, 5.692], [4.06, 9.236, 6.018], [2.875, 1.327, 7.063], [10.051, 1.348, 12.842], [3.12, 4.274, 8.283], [8.546, 5.795, 5.367], [8.203, 4.968, 11.354], [7.492, 10.37, 12.633], [1.636, 7.568, 6.085], [7.762, 8.109, 11.188], [5.764, 4.244, 8.258], [7.64, 3.973, 10.177], [4.644, 2.495, 11.706], [8.265, 1.59, 6.194], [4.216, 8.327, 9.096], [0.313, 6.575, 10.432], [4.685, 3.046, 10.171], [7.693, 10.323, 9.915], [0.289, 7.352, 5.159], [3.415, 0.221, 6.019], [1.86, 1.33, 15.601], [3.318, 9.473, 9.927], [9.588, 9.929, 8.023], [6.818, 5.91, 11.603], [4.227, 0.878, 11.626], [9.72, 9.554, 11.666], [7.849, 1.303, 7.773], [10.303, 8.498, 8.072], [2.657, 5.803, 8.333], [1.491, 5.876, 9.49], [7.112, 9.356, 7.391], [8.732, 4.411, 6.185], [4.313, 8.902, 7.57], [8.168, 8.371, 5.158], [1.019, 1.703, 9.261], [0.852, 6.62, 11.96], [0.031, 7.961, 9.587], [4.19, 2.051, 7.709], [7.878, 3.098, 5.693], [6.201, 10.327, 16.798], [1.087, 7.509, 15.03], [6.977, 3.568, 15.009], [8.711, 7.088, 14.76], [0.778, 4.309, 23.842], [0.782, 3.297, 19.922], [4.279, 4.31, 23.842], [0.779, 9.558, 23.842], [9.531, 1.9, 21.832], [1.699, 10.359, 11.839], [4.905, 3.261, 19.547], [7.779, 9.557, 23.841], [6.399, 4.73, 19.216], [0.401, 8.121, 16.722], [2.542, 5.116, 16.379], [4.28, 9.558, 23.842], [2.537, 6.485, 19.444], [6.03, 9.875, 22.022], [6.028, 1.902, 21.832], [9.53, 9.875, 22.021], [9.989, 8.973, 19.268], [7.46, 4.478, 17.496], [9.375, 7.046, 19.668], [2.529, 8.408, 23.413], [4.276, 7.118, 23.78], [4.371, 5.957, 20.214], [9.53, 3.158, 23.414], [0.685, 6.184, 20.146], [4.28, 5.743, 22.312], [7.782, 4.309, 23.842], [7.782, 7.116, 23.782], [4.281, 1.868, 23.789], [2.328, 10.245, 19.17], [2.529, 4.627, 22.024], [3.995, 0.848, 20.166], [7.708, 8.382, 19.831], [9.53, 4.622, 22.02], [6.03, 3.158, 23.415], [9.53, 8.407, 23.413], [7.667, 3.047, 19.767], [0.78, 7.116, 23.786], [4.281, 0.496, 22.316], [2.524, 7.154, 21.828], [1.362, 9.81, 17.459], [0.78, 1.867, 23.788], [3.212, 8.446, 19.42], [7.833, 2.696, 16.55], [0.046, 0.968, 16.25], [2.531, 1.905, 21.834], [3.96, 5.59, 15.102], [9.595, 2.302, 19.788], [2.53, 3.16, 23.417], [0.871, 0.632, 20.172], [9.387, 6.941, 17.604], [2.743, 2.906, 19.722], [6.031, 4.626, 22.024], [6.03, 7.151, 21.83], [5.999, 1.496, 19.6], [6.405, 1.798, 17.662], [2.656, 1.637, 18.106], [2.717, 4.583, 18.516], [7.781, 0.493, 22.315], [0.779, 5.745, 22.312], [7.309, 0.784, 15.356], [8.137, 9.938, 17.629], [7.78, 1.866, 23.784], [0.781, 0.495, 22.315], [6.53, 8.571, 15.843], [7.782, 5.742, 22.313], [9.533, 7.151, 21.83], [6.03, 8.408, 23.412], [2.531, 9.879, 22.025], [7.855, 5.756, 20.203], [3.334, 5.925, 12.1], [9.598, 1.851, 17.846], [8.074, 2.186, 13.396], [5.708, 10.05, 18.785], [4.295, 0.503, 16.287], [6.036, 6.52, 18.243], [8.139, 9.252, 14.487], [1.943, 6.856, 17.516], [9.423, 2.305, 15.325], [3.646, 3.428, 12.597], [10.38, 5.946, 13.917], [5.52, 8.011, 19.74], [0.986, 4.754, 15.357], [4.895, 3.76, 14.39], [10.0, 9.698, 15.572], [2.894, 9.089, 14.265], [7.444, 6.564, 16.508]]}, "structure_after_r2SCAN": {"cell_angstrom": [10.5, 10.5, 29.0], "elements": "Si O Si O O O O O O Si O O O O Si Si O Si O Si O O O O Si O Si Si O O Si O O Si Si Si O O O Si O Si O O O Si Si Si Si O O O O O O O O O O O Si Si O O Si O O Si O O O O Hf O O O O O O O O O O O Hf Hf Hf O Hf O O O O O Hf Hf O O Hf O Hf O O O Hf O O O O Hf Hf O O Hf O O O O Hf Hf O O Hf Hf O O Hf O O Hf O O O Hf Hf O O O Hf O Hf O Hf O O Tl O Y O O O Y O O O Y Y O Y O Tl Y", "tags": "111010101100101011100001100001100000100110101101111001101110001000011100111121222112111212221112212122221211222122212111211211122111122112212222111111111111111111", "positions_angstrom": [[8.44, 9.796, 18.958], [10.385, 1.03, 10.184], [2.904, 0.321, 10.829], [9.895, 1.526, 6.086], [6.003, 2.627, 12.511], [2.95, 8.216, 5.364], [8.02, 0.64, 19.88], [3.954, 6.67, 8.788], [8.803, 4.377, 12.657], [0.117, 0.395, 11.697], [7.539, 0.433, 5.317], [5.524, 9.154, 5.289], [9.38, 5.828, 10.528], [8.316, 4.594, 7.729], [8.099, 9.678, 11.309], [4.426, 3.384, 8.612], [3.581, 3.267, 16.004], [7.17, 4.767, 8.812], [2.274, 1.792, 10.301], [0.412, 2.685, 6.629], [1.203, 8.597, 7.275], [1.874, 0.763, 8.253], [1.94, 2.366, 6.212], [7.015, 6.377, 9.088], [6.688, 7.132, 10.48], [10.326, 4.081, 6.064], [7.068, 9.426, 5.759], [8.041, 10.284, 8.358], [0.317, 2.795, 8.258], [5.421, 8.106, 10.16], [3.104, 1.743, 16.302], [9.375, 7.399, 7.309], [2.1, 6.208, 6.858], [9.219, 7.242, 5.692], [4.06, 9.236, 6.018], [2.875, 1.327, 7.063], [10.053, 1.357, 12.804], [3.12, 4.274, 8.283], [8.546, 5.795, 5.367], [8.204, 4.994, 11.32], [7.451, 10.433, 12.557], [1.636, 7.568, 6.085], [7.732, 8.123, 11.19], [5.764, 4.244, 8.258], [7.647, 3.985, 10.161], [4.622, 2.486, 11.686], [8.265, 1.59, 6.194], [4.203, 8.327, 9.09], [0.316, 6.59, 10.398], [4.669, 3.036, 10.159], [7.663, 10.324, 9.896], [0.289, 7.352, 5.159], [3.415, 0.221, 6.019], [1.805, 1.428, 15.403], [3.305, 9.47, 9.918], [9.588, 9.929, 8.023], [6.812, 5.917, 11.589], [4.204, 0.873, 11.614], [9.686, 9.554, 11.658], [7.849, 1.303, 7.773], [10.303, 8.498, 8.072], [2.657, 5.803, 8.333], [1.468, 5.875, 9.453], [7.112, 9.356, 7.391], [8.732, 4.411, 6.185], [4.313, 8.902, 7.57], [8.168, 8.371, 5.158], [1.005, 1.694, 9.252], [0.881, 6.63, 11.905], [0.033, 7.989, 9.589], [4.19, 2.051, 7.709], [7.878, 3.098, 5.693], [6.149, 10.453, 16.602], [1.056, 7.597, 14.841], [6.986, 3.693, 14.888], [8.677, 7.157, 14.601], [0.728, 4.468, 23.63], [0.74, 3.442, 19.71], [4.23, 4.468, 23.63], [0.729, 9.717, 23.631], [9.481, 2.059, 21.621], [1.675, 10.338, 11.806], [4.851, 3.39, 19.345], [7.729, 9.716, 23.63], [6.343, 4.868, 19.042], [0.377, 8.216, 16.529], [2.536, 5.218, 16.234], [4.231, 9.717, 23.63], [2.494, 6.616, 19.25], [5.98, 10.034, 21.811], [5.978, 2.061, 21.621], [9.481, 10.034, 21.81], [9.943, 9.115, 19.073], [7.435, 4.603, 17.348], [9.328, 7.189, 19.457], [2.479, 8.566, 23.201], [4.226, 7.277, 23.568], [4.333, 6.097, 20.011], [9.48, 3.317, 23.203], [0.638, 6.336, 19.941], [4.23, 5.902, 22.1], [7.732, 4.467, 23.631], [7.732, 7.275, 23.571], [4.231, 2.027, 23.578], [2.274, 10.365, 18.983], [2.479, 4.786, 21.812], [3.937, 0.981, 19.958], [7.662, 8.521, 19.618], [9.48, 4.781, 21.808], [5.98, 3.316, 23.204], [9.48, 8.566, 23.202], [7.606, 3.17, 19.565], [0.73, 7.275, 23.575], [4.231, 0.655, 22.105], [2.474, 7.312, 21.617], [1.336, 9.905, 17.27], [0.73, 2.026, 23.576], [3.162, 8.571, 19.208], [7.826, 2.812, 16.428], [0.002, 1.05, 16.067], [2.482, 2.064, 21.622], [3.968, 5.68, 14.963], [9.56, 2.456, 19.59], [2.48, 3.318, 23.205], [0.818, 0.782, 19.966], [9.35, 7.065, 17.409], [2.703, 3.018, 19.519], [5.981, 4.784, 21.812], [5.981, 7.31, 21.619], [5.949, 1.628, 19.391], [6.332, 1.926, 17.461], [2.584, 1.742, 17.906], [2.688, 4.71, 18.346], [7.731, 0.652, 22.103], [0.729, 5.904, 22.101], [7.285, 0.898, 15.199], [8.093, 10.102, 17.437], [7.73, 2.025, 23.573], [0.731, 0.654, 22.104], [6.478, 8.671, 15.691], [7.732, 5.901, 22.101], [9.483, 7.309, 21.619], [5.98, 8.567, 23.201], [2.481, 10.038, 21.813], [7.804, 5.911, 19.999], [3.347, 5.932, 12.022], [9.577, 1.964, 17.67], [8.065, 2.226, 13.31], [5.654, 10.181, 18.583], [4.241, 0.623, 16.086], [5.973, 6.636, 18.039], [8.109, 9.301, 14.361], [1.921, 6.968, 17.322], [9.398, 2.418, 15.18], [3.618, 3.415, 12.566], [10.353, 5.988, 13.803], [5.477, 8.148, 19.519], [0.977, 4.834, 15.239], [4.909, 3.838, 14.297], [9.965, 9.772, 15.413], [2.915, 9.119, 14.129], [7.379, 6.63, 16.306]]}, "run_times": ["melt and quench of 2 cells with the learned potential PET-MAD, 64 runs (162 atoms): 1,993 to 5,493 s each on 4 vCPUs (AMD EPYC, Intel Xeon).", "r²SCAN relaxation, 126 runs (162 atoms): 98 to 1,571 s each on 16 vCPUs (AMD EPYC, Intel Xeon).", "HSE06 single point, 3 runs (162 atoms): 834 to 1,563 s each on 16 vCPUs (Intel Xeon)."]}